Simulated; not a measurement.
{"reaction": "[In(NEtMe)]2 → 2 In(NEtMe)", "what": "Splitting the dimer of (ethylmethylamido)indium, in the gas", "ligands": {"NEtMe": "ethylmethylamido"}, "about": "Each species is calculated as one uncharged molecule in vacuum, in its lowest form found, whatever its form in a real solid, liquid or vapour. Molecules are chosen to fill series, and some have never been made.", "series": ["Splitting the dimer of M(NEtMe), in the gas", "Splitting the dimer of InZ, in the gas"], "method": {"program": "Our DFT code, in Gaussian basis sets, with all electrons and scalar relativity (X2C).", "structures": "Shapes, conformers and spins were searched with the learned potential OrbMol-v2. The lowest few of each spin were then relaxed in PBE0-D3(BJ), which also gave the harmonic vibrations. That used x2c-TZVPPall on C and H, and the energies' basis on other atoms.", "energies": "Single points on those structures, each with a search for lower electronic states, in x2c-TZVPPall (quadruple zeta from K on) with added diffuse functions, and with no counterpoise correction. Open shells are unrestricted, and so is a singlet where that lowers it. Each species has the spin that is lowest in ωB97M-V, which is the main method. ωB97M(2) is a double hybrid.", "CCSD(T)": "On restricted Hartree–Fock orbitals, in x2c-TZVPPall, plus MP2's change on going to x2c-QZVPPall with added diffuse functions. Hf to Hg instead have cc-pwCVTZ-PP and cc-pwCVQZ-PP, with core potentials. The valence is correlated, with any shells just under it, and the rest is frozen. It isn't extrapolated to a complete basis.", "ωB97M-V in PySCF": "A repeat in a second code, PySCF, on the same structures, in def2-TZVPPD, which has core potentials beyond Kr and otherwise no relativity.", "thermal_terms": "An ideal gas at 1 bar, of rigid rotors with PBE0-D3(BJ)'s unscaled harmonic vibrations. The entropy of modes under about 100 cm⁻¹ is damped by Grimme's formula. Only one conformer counts, so entropies and free energies of floppy molecules are rough. All the methods share these terms, and the spin–orbit shift.", "charges_and_bond_orders": "Intrinsic charges and spin populations come from our DFT code's own form of intrinsic atomic orbitals, and bond orders are Wiberg–Mayer indices in similar orbitals.", "spin_orbit_coupling": "Its shift is that of self-consistent two-component PBE0, in a triple-zeta basis with spin–orbit core potentials on heavy atoms. A light degenerate radical has its first-order lowering instead, and a free F, Cl or Br atom has its hydride's shift plus that lowering (an atom's from our DFT code's built-in PBE atom)."}, "check_against_measurements": "This reaction counts as unchecked, as the check had too few cases like it. On 20 measured enthalpies of splitting dimers (halides of Li, Na, K, Al, Ga, In, Sn and Fe, and Al2Me6), ωB97M-V is off by a mean of 5 kJ/mol (3.1%), and passes the marks that were set beforehand.", "check_of_the_search": "Of 139 random reactions that were searched again, with 2.5 times the effort and other random starts, 0 of 263 species and 2 of 32 saddles came out over 4 kJ/mol lower. The largest fall in a barrier was 41 kJ/mol (13%). The reaction enthalpies moved by a mean of 0.1 kJ/mol (0.04%). That leaves out 1 whose repeat hadn't ended.", "products_less_reactants": {"enthalpy_at_298_K_kJ_per_mol": {"ωB97M-V": 117.8, "PBE0-D3(BJ)": 109.9, "r²SCAN-D4": 115.1, "ωB97M(2)": 118.3, "CCSD(T)": 121.2, "ωB97M-V in PySCF": 117.7}, "agreement": "The 6 values agree on its sign. They span 11 kJ/mol, or 10% of ωB97M-V's.", "its_parts_kJ_per_mol": {"ωB97M-V electronic energy": 123.0, "spin–orbit shift": -0.1, "PBE0-D3(BJ) zero-point energy": -3.3, "heating to 298 K": -1.7}, "PBE0-D3(BJ)_entropy_at_298_K_J_per_mol_K": 190, "ωB97M-V_Gibbs_energy_at_1_bar_kJ_per_mol": {"298 K": 61, "500 K": 20, "700 K": -20}, "D3(BJ)_dispersion's_part_of_PBE0's_value_kJ_per_mol": 22.7}, "ceilings_on_the_rate": {"method": "A rough ceiling, as no path was searched: the equilibrium constant, times the rate at which the two products would rejoin if every collision of hard spheres 5 Å across did so, and at most kT/h. A barrier to rejoining, a change of spin or the need to line up makes the real rate lower, perhaps by powers of ten. It's the forward rate alone, in the high-pressure limit, so a small molecule at a reactor's pressure can be far slower, and a surface far faster. The rates aren't checked against measurements, and an error of 10 kJ/mol changes one 8-fold at 300 °C. The methods share their entropies, whose error can be tenfold too, and isn't in the spread.", "200 °C": {"log10_of_the_rate_per_s": {"ωB97M-V": 6.5, "PBE0-D3(BJ)": 7.4, "r²SCAN-D4": 6.8, "ωB97M(2)": 6.4, "CCSD(T)": 6.1}, "spread_across_methods_in_powers_of_ten": 1.3, "in_ωB97M-V": {"set_by": "the products' parting", "ΔH_kJ_per_mol": 115, "log10_of_the_prefactor_of_exp(−ΔH/RT)_per_s": 19.2}}, "300 °C": {"log10_of_the_rate_per_s": {"ωB97M-V": 8.8, "PBE0-D3(BJ)": 9.5, "r²SCAN-D4": 9.0, "ωB97M(2)": 8.7, "CCSD(T)": 8.4}, "spread_across_methods_in_powers_of_ten": 1.0, "in_ωB97M-V": {"set_by": "the products' parting", "ΔH_kJ_per_mol": 113, "log10_of_the_prefactor_of_exp(−ΔH/RT)_per_s": 19.1}}, "400 °C": {"log10_of_the_rate_per_s": {"ωB97M-V": 10.4, "PBE0-D3(BJ)": 11.0, "r²SCAN-D4": 10.6, "ωB97M(2)": 10.3, "CCSD(T)": 10.1}, "spread_across_methods_in_powers_of_ten": 0.9, "in_ωB97M-V": {"set_by": "the products' parting", "ΔH_kJ_per_mol": 111, "log10_of_the_prefactor_of_exp(−ΔH/RT)_per_s": 19.0}}}, "species": [{"species": "[In(NEtMe)]2", "name": "(ethylmethylamido)indium dimer", "formula": "C6H16In2N2", "spin": "singlet", "starts_relaxed": {"by the learned potential": 64, "by DFT, until clearly higher": 1}, "in_PBE0-D3(BJ)": {"bonds_to_the_centre": [{"ligand": "NEtMe", "count": 2, "binds": "bridging", "distances_Å": {"In–N": [2.355, 2.356]}, "sum_of_those_bonds'_orders": 0.98, "ligand's_intrinsic_charge_e": -0.34}], "angles_degrees": {"N–In–N": [79]}, "distance_between_the_centres_Å": 3.631, "bond_order_between_the_centres": 0.05, "centre's_charge_e": {"intrinsic": 0.34, "Bader": 0.62}, "dipole_moment_D": 0.0, "highest_filled_level_eV": -4.91, "orbital_gap_eV": 3.5, "zero_point_energy_kJ_per_mol": 573.2, "entropy_at_298_K_J_per_mol_K": 524, "strongest_harmonic_infrared_bands_[cm⁻¹,km/mol]": [[394, 202], [1037, 93], [2938, 221], [2954, 334], [3124, 77]], "atoms_Å": "In 0.000 0.000 0.000; C 1.956 1.158 2.718; C 1.463 -0.264 2.893; N 0.153 -0.462 2.304; C -0.269 -1.837 2.499; H 1.281 1.876 3.194; H 2.942 1.291 3.166; H 2.038 1.426 1.661; H 2.196 -0.957 2.446; H 1.445 -0.511 3.968; H 0.420 -2.558 2.032; H -1.259 -2.009 2.060; H -0.336 -2.109 3.564; In -1.553 0.925 3.149; C -3.512 -0.228 0.430; C -3.015 1.193 0.256; N -1.706 1.389 0.845; C -1.282 2.763 0.653; H -2.837 -0.948 -0.044; H -4.497 -0.359 -0.019; H -3.597 -0.495 1.488; H -3.747 1.888 0.702; H -2.997 1.439 -0.819; H -1.971 3.483 1.121; H -0.293 2.934 1.094; H -1.213 3.038 -0.410"}}, {"species": "In(NEtMe)", "name": "(ethylmethylamido)indium", "formula": "C3H8InN", "spin": "singlet", "spins_tried": ["singlet", "triplet"], "starts_relaxed": {"by the learned potential": 30, "by DFT, until clearly higher": 4}, "in_PBE0-D3(BJ)": {"bonds_to_the_centre": [{"ligand": "NEtMe", "count": 1, "distances_Å": {"In–N": 2.1}, "bond_order": 0.95, "relaxed_force_constant_N_per_m": 213, "ligand's_intrinsic_charge_e": -0.37}], "centre's_charge_e": {"intrinsic": 0.37, "Bader": 0.59}, "dipole_moment_D": 0.3, "highest_filled_level_eV": -5.54, "orbital_gap_eV": 4.19, "zero_point_energy_kJ_per_mol": 285.0, "entropy_at_298_K_J_per_mol_K": 357, "strongest_harmonic_infrared_bands_[cm⁻¹,km/mol]": [[1061, 64], [1259, 59], [2928, 108], [2936, 65], [2946, 202]], "atoms_Å": "In 0.000 0.000 0.000; C 0.913 1.591 2.727; C 2.105 1.565 1.793; N 1.818 0.887 0.562; C 2.948 0.858 -0.325; H 0.065 2.110 2.269; H 0.596 0.576 2.990; H 1.149 2.110 3.657; H 2.430 2.602 1.599; H 2.954 1.087 2.311; H 3.815 0.341 0.116; H 3.289 1.867 -0.605; H 2.704 0.334 -1.256"}}], "notes_on_the_results": {"remarks": ["The dimer is bridged by 2 NEtMe."]}, "run_times": ["search over shapes, conformers and spins, with the learned potential OrbMol-v2, 2 runs (13 to 26 atoms): 39 to 317 s each on 4 vCPUs (AMD EPYC).", "PBE0-D3(BJ) relaxations and vibrations, in our DFT code (26 atoms): 315 s on 16 vCPUs (AMD EPYC).", "single points in four functionals, with PBE0's charges and bond orders, in our DFT code (26 atoms): 157 s on 16 vCPUs (AMD EPYC).", "PBE0-D3(BJ) relaxations and vibrations, in our DFT code (13 atoms): 410 s on 4 vCPUs (AMD EPYC).", "single points in four functionals, with PBE0's charges and bond orders, in our DFT code (13 atoms): 135 s on 4 vCPUs (AMD EPYC).", "PBE0 single points without and with spin–orbit coupling, in our DFT code (26 atoms): 42 s on 8 vCPUs (AMD EPYC).", "CCSD(T) in a triple-zeta basis, and MP2 in a quadruple-zeta one, in our DFT code (26 atoms): 37 s on one H200.", "PBE0 single points without and with spin–orbit coupling, in our DFT code (13 atoms): 11 s on 4 vCPUs (AMD EPYC).", "CCSD(T) in a triple-zeta basis, and MP2 in a quadruple-zeta one, in our DFT code (13 atoms): 55 s on 16 vCPUs (AMD EPYC)."]}